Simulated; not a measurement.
{"formula": "NdVO4", "space_group": "I4_1/amd", "property": "a first look at the phonon spectrum and its stability", "method": {"name": "harmonic phonons in a learned potential, starting from the crystal as relaxed in r²SCAN", "program": "the learned potential PET-OMat", "settings": {"potential": "PET-OMat"}, "run_in": "PET-OMat", "by_quantity": ["standard entropy: PET-OMat, harmonic, on a structure that the potential relaxed and DFT didn't, at 298 K", "heat capacity: PET-OMat, harmonic, at constant volume, on a structure that the potential relaxed and DFT didn't, at 298 K", "highest phonon at Γ without LO–TO splitting: PET-OMat, harmonic, on a structure that the potential relaxed and DFT didn't"], "in_general": "The potential, and not DFT, relaxes the crystal. Force constants come from moving each atom in a supercell. A potential has no electric fields or spins, so the LO–TO splitting is missing. In PET-MAD, 14 of 217 non-magnetic crystals known at room temperature have imaginary modes, and nine in ten of the stable ones' entropies lie within 8% of measured ones (CRC Handbook; Robie and Hemingway, 1995). The potential gives the forces, and no DFT is run. Our own scripts relax the crystal, and find the force constants and frequencies at the calculated wavevectors. phonopy interpolates, and the scripts sum over its modes.", "caveats": ["Our PAW files hold the 4f electrons of Nd in the core, as those of a trivalent ion, so its 4f moments and levels are left out unless a method treats that shell by name."]}, "notes": ["Dispersion: every mode's frequency in cm⁻¹ along three lines from Γ, in the reciprocal axes of the conventional cell, up to the wave that doubles the primitive cell. A point with * is interpolated."], "structure": {"origin_choice": 2, "cell": {"a": 7.362, "c": 6.437}, "sites": [["Nd", "4a", 0, 0.75, 0.125], ["V", "4b", 0, 0.25, 0.375], ["O", "16h", 0, 0.0708, 0.2062]], "relaxed_in": "r²SCAN", "starting_structure": "a measured one from the Crystallography Open Database"}, "values": {"has_no_imaginary_phonon_by_a_learned_potential": true, "lowest_optical_phonon_at_Γ_(negative_if_imaginary)_by_a_learned_potential_in_cm⁻¹": 109, "highest_phonon_at_Γ_without_the_LO_shift_by_a_learned_potential_in_cm⁻¹": 852, "lowest_phonon_among_the_waves_that_double_the_cell_(negative_if_imaginary)_by_a_learned_potential_in_cm⁻¹": 44, "most_imaginary_phonon_(negative_or_0_if_there_is_none)_by_a_learned_potential_in_cm⁻¹": 0, "top_of_the_phonon_spectrum_by_a_learned_potential_in_cm⁻¹": 938, "mean_phonon_frequency_by_a_learned_potential_in_cm⁻¹": 362, "ratio_of_the_lowest_phonon_gap's_upper_edge_to_its_lower_(1_if_there_is_no_gap)_by_a_learned_potential": 1.08, "zero-point_energy_by_a_learned_potential_in_meV_per_atom": 67.3, "vibrational_entropy_at_298_K_by_a_learned_potential_in_J/(K·mol_of_atoms)": 21.3, "harmonic_heat_capacity_at_298_K_by_a_learned_potential_in_J/(K·mol_of_atoms)": 19.0}, "notes_on_the_results": {"notes": ["Harmonic phonons in the learned potential PET-OMat, which learned PBE, from moving each atom in a supercell at least 13 Å across. The potential itself relaxed the crystal, to 14.97 Å³ per atom, and every value here is for that structure, which DFT didn't relax. The potential has no electric fields, so a polar insulator's LO–TO splitting is missing, and the top of its spectrum may be too low. PET-OMat learned the oxides and fluorides of V with a Hubbard U.", "Stability: no mode is imaginary at the wavevectors that were calculated, and the interpolation finds none between them, though it can miss a weak instability to a uniform strain.", "At Γ the optical modes are at 109, 116 (×2), 122, 151 (×2), 161 (×2), 162, 209, 225 (×2), 233, 249, 251 (×2), 289 (×2), 323, 363 (×2), 363, 419, 433, 450, 759 (×2), 794, 797 (×2), 800, 844 and 852 cm⁻¹. The whole spectrum's top is 938 cm⁻¹.", "On the zone's boundary, where a wave doubles the cell, the lowest mode at each point is 44 cm⁻¹ at q = (0, 0, 1), 63 cm⁻¹ at q = (1/2, 0, 1/2) and 77 cm⁻¹ at q = (1/2, 1/2, 0). The softest has 61% of its kinetic energy on Nd, 20% on O and 18% on V, and moves the atoms mostly perpendicular to c. Here q is in the reciprocal axes of the conventional cell.", "Branches, with each element's share of their kinetic energy: 12 from 0 to 186 cm⁻¹ (44% Nd, 40% O, 16% V); 16 from 201 to 488 cm⁻¹ (82% O, 14% V); 8 from 752 to 938 cm⁻¹ (76% O, 24% V). The widest gap between them spans 264 cm⁻¹. The lowest gap runs from 186 to 201 cm⁻¹, and the frequency of its upper edge is 1.08 times that of its lower edge.", "The mean frequency is 362 cm⁻¹. By element it is 133 for Nd, 410 for V and 407 for O. At 298 K the root-mean-square displacement along one axis, averaged over all directions, is 0.074 Å for Nd, 0.073 Å for V and 0.101 Å for O.", "The zero-point energy is 67.3 meV per atom, and the vibrational free energy, with it, is 37 meV per atom at 298 K, −55 at 600 K and −232 at 1000 K. At 298 K the entropy is 21.3 and the heat capacity at constant volume 19.0 J/(K·mol of atoms), which is 76% of 3R. These leave out anharmonicity, thermal expansion and any part of the electrons or spins.", "Along (ζ, 0, 0), ζ = 0: 0 (×3), 109, 116 (×2), 122, 151 (×2), 161 (×2), 162, 209, 225 (×2), 233, 249, 251 (×2), 289 (×2), 323, 363 (×2), 363, 419, 433, 450, 759 (×2), 794, 797 (×2), 800, 844, 852; ζ = 1/2: 32, 58, 104, 120, 122, 124, 135, 147, 151, 164, 165, 184, 211, 221, 229, 237, 246, 251, 262, 288, 300, 320, 323, 359, 384, 416, 431, 451, 756, 782, 799, 802, 826, 842, 848, 877; ζ = 1: 44 (×2), 96 (×2), 126 (×2), 146 (×2), 168 (×2), 170 (×2), 220 (×2), 237 (×2), 245 (×2), 272 (×2), 286 (×2), 351 (×2), 392 (×2), 452 (×2), 752 (×2), 807 (×2), 842 (×2), 862 (×2).", "Along (ζ, ζ, 0), ζ = 0: as above; ζ = 1/4*: 42, 68, 80, 107, 116, 124, 133, 150, 155, 157, 168, 180, 209, 223, 230, 231, 251, 252, 262, 294, 295, 310, 348, 351, 380, 424, 426, 448, 771, 787, 797, 802, 812, 816, 852, 853; ζ = 1/2: 77 (×2), 110 (×2), 132 (×2), 149 (×2), 153 (×2), 172 (×2), 212 (×2), 241 (×2), 243 (×2), 282 (×2), 320 (×2), 323 (×2), 406 (×2), 435 (×2), 778 (×2), 799 (×2), 835 (×2), 867 (×2).", "Along (0, 0, ζ), ζ = 0: as above; ζ = 1/2: 62 (×2), 94 (×2), 121, 137 (×2), 147, 164, 170 (×2), 181, 210, 234 (×2), 246, 258, 270 (×2), 300, 303 (×2), 329 (×2), 370, 388, 425, 488, 768 (×2), 778, 792 (×2), 845, 845, 930; ζ = 1: 44 (×2), 96 (×2), 126 (×2), 146 (×2), 168 (×2), 170 (×2), 220 (×2), 237 (×2), 245 (×2), 272 (×2), 286 (×2), 351 (×2), 392 (×2), 452 (×2), 752 (×2), 807 (×2), 842 (×2), 862 (×2)."]}, "run_times": {"this_calculation": ["The learned potential PET-OMat, relaxation, and finite-displacement phonons in a supercell (192 atoms, 72 displacements): 54 s on 4 vCPUs (AMD EPYC).", "phonopy, phonon spectrum and thermal properties from given force constants (12 atoms): 2 s on 4 vCPUs (AMD EPYC).", "phonopy, phonon dispersion from given force constants (12 atoms): 2 s on 4 vCPUs (AMD EPYC).", "Together these used 3.9 vCPU-minutes."]}}